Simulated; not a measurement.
{"formula": "CaAgAs", "space_group": "P2_1/m", "property": "Bader charges", "method": {"name": "r²SCAN, with Bader's analysis of the density", "program": "our DFT code", "known_error": "In our tests on over 100 crystals, our DFT code's and VASP's mean charges of an element differed by 0.01 e in the median, and by about 0.3 e at most, in perchlorates, where our DFT code's match a calculation with all the electrons."}, "notes": ["Sites are numbered by element in the order of the structure's list, and are given only where an element's atoms differ by 0.05 e or more.", "A Bader charge is not an oxidation state: in a salt it's usually smaller, and in an alloy it also counts how the atoms share the space.", "Our own script averages the atoms' charges, and gives any maximum of the density on a bond between two like atoms of a non-metal or metalloid to those atoms.", "Electrons between the atoms, as in an electride, count as an atom's unless the density has a maximum there."], "caution": "The crystal's structure or ground state is in some doubt; see the notes after the results.", "structure": {"cell": {"a": 7.247, "b": 4.284, "c": 12.423, "beta": 90.19}, "sites": [["Ca", "2e", 0.0343, 0.25, 0.123], ["Ca", "2e", 0.1627, 0.25, 0.4177], ["Ca", "2e", 0.5361, 0.25, 0.2083], ["Ag", "2e", 0.1342, 0.25, 0.7069], ["Ag", "2e", 0.5005, 0.25, 0.5875], ["Ag", "2e", 0.6355, 0.25, 0.9587], ["As", "2e", 0.2498, 0.25, 0.9187], ["As", "2e", 0.7529, 0.25, 0.4141], ["As", "2e", 0.7572, 0.25, 0.7498]], "relaxed_in": "r²SCAN", "starting_structure": "a calculated one from the Alexandria database"}, "values": {"mean_charges_e": {"Ca": 1.41, "Ag": -0.13, "As": -1.28}, "charges_of_unlike_sites_e": {"Ag1": -0.16, "Ag2": -0.09, "Ag3": -0.13, "As1": -1.3, "As2": -1.17, "As3": -1.39}, "mean_basin_volumes_Å3": {"Ca": 13.9, "Ag": 21.5, "As": 28.9}}, "ground_state": {"method": "r²SCAN", "program": "our DFT code", "energy_above_hull_meV_per_atom": 8, "magnetic_order": "none"}, "notes_on_the_results": {"notes": ["The remaining notes are on the crystal's structure and ground state.", "The crystal lies 8 meV per atom above another structure of this formula, a measured one (COD 7209305) in space group P-62m.", "The ground state's bands, in r²SCAN, touch or overlap only slightly, and that functional can close a real gap."]}, "run_times": {"this_property": ["Our DFT code, r²SCAN single point with Bader charges (18 atoms, 120 k-points): 13 s on 16 vCPUs (AMD EPYC)."]}}